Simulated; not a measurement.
{"formula": "VRh", "space_group": "Cmmm", "property": "Raman spectrum", "method": {"name": "harmonic modes at Γ, from force constants by displacements in r²SCAN", "program": "The DFT code, with our own scripts for the modes and their symmetries", "known_error": "In our tests on 8 metals, half of 23 measured Raman lines were met within 2.1%, but three were 13 to 15% off."}, "notes": ["The lines' areas aren't calculated.", "Scattering by magnons is left out.", "The k-points can move a metal's low modes far: in our tests a denser mesh raised one by half in one metal, and made a large imaginary one real in another."], "caution": "Some of these results are doubtful; see the notes after them.", "values": {"lines_allowed_by_symmetry": 6, "strongest_line_cm-1": null, "strongest_line_percent_of_area": null, "strongest_line_efficiency_1e-9_per_cm_per_sr": null, "total_efficiency_1e-9_per_cm_per_sr": null, "lines": [{"frequency_cm-1": 140, "symmetry": "B3g", "kinetic_energy_and_motion": "Rh 100%"}, {"frequency_cm-1": 162, "symmetry": "B2g", "kinetic_energy_and_motion": "V 100%"}, {"frequency_cm-1": 167, "symmetry": "B1g", "kinetic_energy_and_motion": "Rh 76%, V 24%"}, {"frequency_cm-1": 175, "symmetry": "Ag", "kinetic_energy_and_motion": "Rh 96%"}, {"frequency_cm-1": 270, "symmetry": "B1g", "kinetic_energy_and_motion": "V 76%, Rh 24%"}, {"frequency_cm-1": 281, "symmetry": "Ag", "kinetic_energy_and_motion": "V 96%"}], "optical_modes_by_where_symmetry_allows_them": {"Raman": "2Ag + 2B1g + B2g + B3g", "infrared": "B1u + B2u + B3u"}}, "structure": {"cell": {"a": 5.744, "b": 6.7, "c": 2.793}, "sites": [["V", "4g", 0.2055, 0, 0], ["Rh", "4j", 0, 0.2836, 0.5]], "relaxed_in": "r²SCAN", "starting_structure": "a calculated one from the Materials Project"}, "ground_state": {"method": "r²SCAN", "program": "dft", "energy_above_hull_meV_per_atom": 0, "magnetic_order": "antiferromagnetic", "kind_of_order_is_decided_in_this_method": false}, "notes_on_the_results": {"notes": ["In r²SCAN the crystal has no gap, so any laser would be in resonance.", "A separate calculation of its harmonic spectrum, by frozen waves, found no imaginary mode at its own wavevectors.", "The remaining notes are on the crystal's structure and ground state.", "The magnetic order is undecided, since the lowest states are too close to rank with confidence. DFT often gives a metal weak moments that the real one lacks, so this one's may not be real."]}, "run_times": {"this_property": ["r²SCAN finite-difference Γ-point phonons with their ground state (4 atoms, 3,744 k-points, spin-polarised): 10 min on 16 vCPUs (AMD EPYC)."]}}